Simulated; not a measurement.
{"material": "amorphous Zn₄₁In₂₈Sn₂₄W₇ oxide", "family": "amorphous oxide semiconductors", "design": {"base": "Zn", "second": "In", "second_percent": 28, "third": "Sn", "third_percent": 24, "fourth": "W", "fourth_percent": 7}, "nominal_atomic_percent": {"In": 11.11, "O": 60.32, "Sn": 9.52, "W": 2.78, "Zn": 16.27}, "method": "One cell of this glass, which learned potentials quenched from the melt and DFT then relaxed. One cell's values scatter about the glass's. Springs kept the hot anions from pairing. So fast a quench leaves more disorder than a real glass has, and the composition may really crystallise or unmix. VASP then calculated the cells in r²SCAN+rVV10 at one k-point, without spin. A cell counts as relaxed if no force is over 0.15 eV/Å. A learned potential proposes how the ions follow a strain or a field, and directions in which it slides are pinned. That can leave one cell's modulus a fifth too high. The moduli are Voigt's averages, an upper bound. Neighbours are counted within 1.32 times the cation's usual distance to its three nearest anions, and their means are over the cations. The mean bond length averages each kind of bond's median. The formation energy is from the elements' crystals and molecules, whose runs had their own cutoff and k-meshes, with no correction. The electrons' responses are plain r²SCAN's. The spectrum is of independent electrons on a finer mesh, with the empty bands raised by HSE06's shift. Tauc's line is fitted where α is 30,000 to 200,000 per cm, and no gap is given where it ends well below the cells' lowest transitions. The index is at 633 nm, from ε∞ in a finite field, with that spectrum's dispersion.", "check_against_measurements": {"summary": "Against measurements on dense films and bulk glasses of oxides and oxynitrides, this method's mean error, and its root-mean-square error in a change, were: density 1% low and 5% (45 cases); Young's modulus 18% low and 21% (29 cases); index 1% high and 3% (34 cases); dielectric constant κ 3% low and 37% (76 cases); Tauc gap 13% low and 23% (31 cases, and 1 with no value). Over amorphous materials of all sorts, they were 1% high and 2% for 50 bond lengths, and 1% high and 13% for 53 coordination numbers. No formation energy or thermal conductivity was compared.", "properties": {"density": {"bar": "met", "least_change_taken_as_resolved": "12%"}, "Young's modulus": {"bar": "missed, with an error in a change of 21% (23% among films), against a bar of 11% and 64% for predicting no change", "least_change_taken_as_resolved": "26%"}, "refractive index": {"bar": "missed, with an error in a change of 4.1% among films, against a bar of 3.5% and 19% for predicting no change", "least_change_taken_as_resolved": "7%"}, "dielectric constant κ": {"bar": "missed, with an error in a change of 37% (45% among films), against a bar of 15% and 90% for predicting no change", "least_change_taken_as_resolved": "57%"}, "mean bond length": {"bar": "missed, with an error in a change of 2.7% among films, against a bar of 2% and 22% for predicting no change", "least_change_taken_as_resolved": "4%"}, "mean coordination number": {"bar": "missed, with an error in a change of 13% (15% among films), against a bar of 10% and 69% for predicting no change", "least_change_taken_as_resolved": "17%"}}}, "atoms_in_the_cell": {"In": 12, "O": 61, "Sn": 9, "W": 3, "Zn": 16}, "density_g_per_cm3": 6.135, "youngs_modulus_gpa": 85.241, "mean_coordination": 5.0, "mean_bond_length_angstrom": 2.049, "formation_energy_ev_per_atom": -1.738, "bulk_modulus_gpa": 78.477, "shear_modulus_gpa": 32.313, "failures": [], "structure_from_the_learned_potential": {"cubic_cell_side_angstrom": 11.124, "positions_angstrom": {"In": [[6.61, 7.051, 9.194], [9.239, 8.819, 7.925], [4.85, 9.58, 8.278], [10.154, 0.284, 6.066], [8.961, 5.904, 6.437], [0.303, 7.775, 1.449], [1.368, 1.65, 3.764], [11.04, 6.141, 9.81], [5.747, 1.273, 10.472], [6.393, 10.797, 2.653], [5.469, 4.984, 6.998], [2.438, 0.582, 8.851]], "O": [[1.766, 2.634, 8.507], [10.466, 9.626, 0.95], [5.33, 0.975, 1.352], [10.248, 4.152, 9.271], [0.012, 1.966, 5.3], [7.829, 5.077, 10.238], [7.333, 6.4, 2.085], [2.607, 2.84, 2.62], [2.759, 5.203, 4.663], [1.436, 0.331, 10.587], [1.97, 0.27, 6.814], [9.66, 1.686, 10.544], [9.467, 3.938, 6.348], [11.059, 9.364, 6.682], [2.603, 9.486, 8.696], [10.307, 6.104, 0.638], [8.171, 7.78, 10.279], [6.805, 9.067, 4.096], [7.73, 3.472, 3.587], [8.784, 8.059, 5.996], [0.008, 1.124, 2.19], [8.032, 2.574, 8.781], [8.56, 10.738, 7.25], [10.883, 6.451, 5.392], [2.636, 11.023, 3.939], [4.818, 4.789, 2.78], [6.08, 1.791, 6.875], [4.105, 9.76, 6.241], [4.535, 0.362, 9.042], [4.543, 9.786, 2.493], [1.609, 8.738, 4.738], [3.198, 2.302, 5.313], [6.734, 8.67, 7.674], [8.372, 1.617, 5.358], [1.08, 4.442, 6.709], [1.18, 3.474, 0.147], [1.472, 6.011, 1.99], [7.306, 11.026, 10.042], [9.484, 3.681, 0.943], [1.948, 9.075, 1.873], [5.089, 6.837, 6.123], [7.951, 9.625, 1.747], [7.181, 2.715, 0.157], [8.194, 0.886, 2.67], [9.832, 9.983, 9.532], [4.698, 7.758, 9.417], [10.998, 3.945, 3.419], [7.22, 5.761, 7.691], [0.93, 7.927, 10.454], [7.448, 6.255, 4.87], [10.2, 6.835, 8.054], [10.01, 7.811, 3.065], [10.503, 1.312, 7.918], [3.666, 7.639, 3.671], [10.169, 10.3, 4.258], [3.976, 4.169, 8.081], [1.973, 5.675, 9.522], [5.717, 0.974, 4.302], [2.334, 7.4, 7.108], [5.834, 3.89, 5.221], [4.03, 2.75, 10.732]], "Sn": [[2.04, 9.392, 6.715], [10.64, 8.391, 4.861], [10.92, 3.183, 7.568], [2.7, 3.865, 9.815], [0.178, 4.492, 1.54], [6.667, 8.031, 5.735], [8.873, 0.617, 8.978], [9.724, 10.794, 2.359], [6.629, 5.141, 3.457]], "W": [[3.014, 9.33, 3.237], [8.602, 3.432, 10.279], [6.66, 2.126, 5.294]], "Zn": [[8.019, 8.031, 2.913], [0.488, 9.83, 10.416], [3.201, 5.913, 2.787], [8.121, 2.578, 1.889], [3.292, 6.892, 5.48], [0.787, 6.349, 7.095], [3.691, 0.478, 5.643], [2.704, 7.573, 9.381], [0.865, 4.985, 4.688], [2.748, 3.341, 6.81], [0.314, 1.628, 0.271], [3.799, 3.604, 4.031], [8.348, 6.356, 0.513], [8.387, 9.572, 10.977], [9.606, 3.097, 4.551], [3.84, 2.113, 1.461]]}}, "structure_relaxed_by_dft": {"cubic_cell_side_angstrom": 11.075, "positions_angstrom": {"In": [[6.549, 6.911, 9.118], [9.124, 8.727, 7.957], [4.869, 9.54, 8.301], [10.123, 0.243, 6.104], [8.936, 5.868, 6.353], [0.273, 7.739, 1.448], [1.407, 1.619, 3.814], [10.99, 6.118, 9.765], [5.708, 1.28, 10.464], [6.329, 10.721, 2.679], [5.574, 4.7, 6.935], [2.448, 0.598, 8.806]], "O": [[1.744, 2.622, 8.439], [10.43, 9.607, 0.968], [5.288, 1.01, 1.419], [10.165, 4.119, 9.224], [0.057, 1.949, 5.367], [7.723, 5.067, 10.186], [7.286, 6.38, 2.022], [2.5, 2.875, 2.585], [2.77, 5.176, 4.635], [1.463, 0.349, 10.561], [1.99, 0.263, 6.756], [9.571, 1.655, 10.565], [9.381, 3.882, 6.315], [11.013, 9.309, 6.691], [2.623, 9.465, 8.683], [10.254, 6.071, 0.634], [8.163, 7.745, 10.112], [6.75, 9.044, 4.111], [7.611, 3.434, 3.593], [8.729, 8.02, 5.974], [11.059, 1.148, 2.246], [7.973, 2.526, 8.779], [8.482, 10.672, 7.25], [10.843, 6.426, 5.353], [2.708, 10.972, 3.891], [4.74, 4.797, 2.523], [6.238, 2.467, 6.773], [4.144, 9.674, 6.234], [4.567, 0.432, 8.924], [4.535, 9.668, 2.4], [1.594, 8.744, 4.702], [3.156, 2.278, 5.249], [6.712, 8.585, 7.676], [8.384, 1.566, 5.273], [1.053, 4.435, 6.659], [1.156, 3.464, 0.1], [1.435, 5.988, 2.01], [7.228, 10.939, 10.037], [9.42, 3.678, 0.944], [1.948, 8.983, 1.866], [5.135, 6.683, 6.216], [7.903, 9.562, 1.764], [7.103, 2.732, 0.159], [8.105, 0.877, 2.686], [9.795, 9.931, 9.516], [4.697, 7.728, 9.462], [10.905, 3.961, 3.412], [7.247, 5.647, 7.627], [0.93, 7.896, 10.42], [7.417, 6.248, 4.753], [10.151, 6.779, 8.009], [9.96, 7.777, 3.066], [10.443, 1.287, 7.941], [3.701, 7.596, 3.743], [10.105, 10.263, 4.268], [3.945, 4.171, 8.033], [1.962, 5.657, 9.478], [5.691, 0.948, 4.464], [2.345, 7.368, 7.099], [5.635, 3.967, 4.919], [3.999, 2.728, 10.684]], "Sn": [[2.057, 9.341, 6.693], [10.589, 8.364, 4.86], [10.876, 3.139, 7.504], [2.702, 3.851, 9.731], [0.193, 4.448, 1.535], [6.603, 7.968, 5.731], [8.811, 0.584, 8.986], [9.659, 10.753, 2.376], [6.493, 5.157, 3.363]], "W": [[3.02, 9.253, 3.224], [8.558, 3.438, 10.229], [6.743, 2.254, 5.101]], "Zn": [[7.976, 7.962, 2.951], [0.509, 9.802, 10.379], [3.182, 5.932, 2.753], [8.075, 2.536, 1.844], [3.366, 6.781, 5.546], [0.793, 6.331, 7.068], [3.745, 0.46, 5.601], [2.716, 7.543, 9.379], [0.885, 4.996, 4.631], [2.734, 3.364, 6.725], [0.304, 1.611, 0.295], [3.786, 3.606, 3.951], [8.314, 6.37, 0.463], [8.341, 9.491, 10.955], [9.644, 3.039, 4.542], [3.791, 2.155, 1.473]]}}, "run_times": ["melt and quench on the learned potential PET-MAD-S 1.6 (with VASP's single points, to correct its pressure), 6 runs (96 to 101 atoms): 2,633 to 5,308 s each on 16 vCPUs (AMD EPYC, Intel Xeon).", "r²SCAN+rVV10 relaxation in VASP, 6 runs (96 to 101 atoms): 810 to 9,621 s each on 16 vCPUs (AMD EPYC, Intel Xeon).", "r²SCAN response to a field in VASP, 4 runs (96 to 101 atoms): 2,277 to 3,383 s each on 16 vCPUs (AMD EPYC, Intel Xeon).", "r²SCAN+rVV10 force constants in VASP, 4 runs (96 to 101 atoms): 1,417 to 2,376 s each on 16 vCPUs (AMD EPYC, Intel Xeon).", "r²SCAN+rVV10 elastic constants in VASP, 6 runs (96 to 101 atoms): 2,841 to 3,997 s each on 16 vCPUs (AMD EPYC, Intel Xeon).", "HSE06 levels in VASP, 4 runs (96 to 101 atoms): 262 to 551 s each on 16 vCPUs (AMD EPYC, Intel Xeon).", "r²SCAN optical spectrum in VASP, 4 runs (96 to 101 atoms): 1,457 to 5,714 s each on 16 vCPUs (AMD EPYC, Intel Xeon)."]}